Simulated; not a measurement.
{"formula": "BeZnSn2As4", "space_group": "I-4", "property": "surface energy and band edges", "of": {"face": "(2 1 1)", "terminations": ["half a plane of Sn, with As at 0.30 Å and ZnAs at 0.66 Å beneath it as cut", "half a plane of Sn, with As at 0.10 Å beneath it as cut"]}, "method": {"name": "r²SCAN on a slab", "program": "dft"}, "notes": ["The cut leaves half of one plane on each side, and a face that ends in a whole plane can have very different values.", "The cut breaks 4.0 Sn–As (2.61 to 2.63 Å), 4.0 Zn–As (2.45 Å) and 2.6 Be–As (2.28 Å) bonds per nm², for the two new faces together.", "The slab's two sides differ, so its energy and stress are their means, and any pair of numbers is in the order of the terminations.", "The slab is bare and stoichiometric. A learned potential (PET-OMat) chose its cut.", "The values leave out spin–orbit coupling.", "The remaining notes are on the crystal's structure and ground state.", "With spin–orbit coupling a gap in r²SCAN is usually too narrow, so it needn't be nearer the real one than the gap without."], "caution": "Some of these results are doubtful; see the notes after them.", "structure": {"cell": {"a": 5.73, "c": 11.554}, "sites": [["Be", "2a", 0, 0, 0], ["Zn", "2c", 0, 0.5, 0.25], ["Sn", "2b", 0, 0, 0.5], ["Sn", "2d", 0, 0.5, 0.75], ["As", "8g", 0.2119, 0.2362, 0.1197]], "relaxed_in": "r²SCAN", "starting_structure": "a calculated one from the Open Quantum Materials Database", "slab": {"atoms": 112, "thickness_A": 17.5, "surface_cell": {"a": 10.75, "b": 14.11, "gamma": 90.4}}}, "values": {"mean_surface_energy_J_per_m2": null, "ionisation_energy_eV": null, "electron_affinity_eV": null}, "ground_state": {"method": "r²SCAN", "program": "dft", "energy_above_hull_meV_per_atom": 5, "magnetic_order": "none"}, "notes_on_the_results": {"notes": ["As cut, the slab has an electric field inside, from a polar cut or from charge that passes between its sides, and it wasn't relaxed. Another termination of this face needn't have one. Such a field tilts a slab's levels, and makes its energy depend on its thickness. So its figures are unreliable, and none is given as a value.", "The remaining notes are on the crystal's structure and ground state.", "At its size, the gap in r²SCAN is typically 20 to 40% too narrow, by our tests, and can be under half the real one."], "on_the_method": {"known_error": "None applies, since it gives no value."}}, "run_times": {"this_property": ["The learned potential PET-OMat, first guess at the structure, which DFT may not use (8 atoms): 14 s on 4 vCPUs (Intel Xeon).", "The learned potential PET-OMat, screening and relaxations of candidate slabs, 3 runs (at most 128 atoms): from 54 s (1 face) to 4.5 min (14 faces) on 16 vCPUs (Intel Xeon), summing to 6.4 min.", "r²SCAN single point, 28 runs: from 15 s (16 atoms, 84 k-points) to 9.2 min (112 atoms, 24 k-points, cell with vacuum) on 16 vCPUs (AMD EPYC), summing to 51 min.", "r²SCAN single point, 3 runs (8 atoms): from 19 s (168 k-points) to 22 s (150 k-points) on 4 vCPUs (AMD EPYC), summing to 60 s.", "r²SCAN relaxation in a fixed cell, 7 runs (cell with vacuum): from 53 s (48 atoms, 8 k-points, 5 steps) to 4.7 min (64 atoms, 24 k-points, 7 steps) on 16 vCPUs (AMD EPYC), summing to 16 min.", "r²SCAN single point with band energies, 2 runs (cell with vacuum): 2.3 min (56 atoms, 12 k-points, bands at 17 k-points) and 3.2 min (64 atoms, 15 k-points, bands at 22 k-points) on 16 vCPUs (AMD EPYC).", "r²SCAN single point with band energies, 2 runs (8 atoms, bands at 1 k-point): 6 s (75 k-points) and 8 s (5×5×5 k-mesh) on 4 vCPUs (AMD EPYC).", "HSE06 single point with band energies (8 atoms, 75 k-points, bands at 2 k-points): 22 s on 16 vCPUs (AMD EPYC).", "HSE06 single point, 3 runs (6 k-points, cell with vacuum): from 33 min (40 atoms) to 81 min (48 atoms) on 16 vCPUs (AMD EPYC), summing to 2.8 h.", "Together these used 66 vCPU-hours.", "These runs were for 6 cuts of its faces together."]}}